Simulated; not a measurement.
{"material": "amorphous Ge₆₉Bi₂₄Al₇ oxide", "family": "optical oxide films and glasses", "design": {"base": "Ge", "second": "Al", "second_percent": 7, "third": "Bi", "third_percent": 24, "fourth": null, "fourth_percent": 0}, "nominal_atomic_percent": {"Al": 2.46, "Bi": 8.44, "Ge": 24.25, "O": 64.85}, "method": "The learned potential PET-MAD-S 1.6 cooled 6 melts of about 100 atoms (starting temperature 3600 to 3800 K) at 79 to 84 K/ps, with its pressure corrected to DFT's, to 45% of their starting temperature, and then to 300 K in a few ps. r²SCAN+rVV10 then relaxed each glass's atoms and volume at 0 K. Springs kept the hot anions from pairing. So fast a quench leaves more disorder than a real glass has, and the composition may really crystallise or unmix. VASP then calculated the cells in r²SCAN+rVV10 at one k-point, without spin. A cell counts as relaxed if no force is over 0.15 eV/Å. A learned potential proposes how the ions follow a strain or a field, and directions in which it slides are pinned. That can leave one cell's modulus a fifth too high. The moduli are Voigt's averages, an upper bound. Neighbours are counted within 1.32 times the cation's usual distance to its three nearest anions, and their means are over the cations. The mean bond length averages each kind of bond's median. The formation energy is from the elements' crystals and molecules, whose runs had their own cutoff and k-meshes, with no correction. The electrons' responses are plain r²SCAN's. ε∞ and the Born charges are from our DFT code, by perturbation theory on a 3×3×3 mesh, and the ions' part of κ from its r²SCAN+rVV10 forces at one k-point. For the charges and the ions' part, our DFT code first relaxed each cell's atoms and volume again, in r²SCAN+rVV10. ε∞, the other values and any relaxed structure shown are of the cells as VASP had relaxed them. The spectrum is VASP's, of independent electrons on a 2×2×2 mesh, with the empty bands raised by HSE06's shift. Tauc's line is fitted where α is 30,000 to 200,000 per cm, and no gap is given where it ends well below the cells' lowest transitions. The index is at 633 nm, from our DFT code's ε∞, with that spectrum's dispersion.", "check_against_measurements": {"summary": "Against measurements on dense films and bulk glasses of oxides and oxynitrides, this method's mean error, and its root-mean-square error in a change, were: density 1% low and 5% (45 cases); Young's modulus 18% low and 21% (29 cases); index 1% high and 3% (34 cases); dielectric constant κ 3% low and 37% (76 cases); Tauc gap 13% low and 23% (31 cases, and 1 with no value). Over amorphous materials of all sorts, they were 1% high and 2% for 50 bond lengths, and 1% high and 13% for 53 coordination numbers. No formation energy or thermal conductivity was compared. Those cases had ε∞, the Born charges and the forces from VASP, so the index and κ with our DFT code's haven't been compared with measurements.", "properties": {"density": {"bar": "met", "least_change_taken_as_resolved": "12%"}, "Young's modulus": {"bar": "missed, with an error in a change of 21% (23% among films), against a bar of 11% and 64% for predicting no change", "least_change_taken_as_resolved": "26%"}, "refractive index": {"bar": "missed, with an error in a change of 4.1% among films, against a bar of 3.5% and 19% for predicting no change", "least_change_taken_as_resolved": "7%"}, "dielectric constant κ": {"bar": "missed, with an error in a change of 37% (45% among films), against a bar of 15% and 90% for predicting no change", "least_change_taken_as_resolved": "57%"}, "Tauc gap": {"bar": "missed, with an error in a change of 23%, against a bar of 9% and 39% for predicting no change", "least_change_taken_as_resolved": "26%"}, "mean bond length": {"bar": "missed, with an error in a change of 2.7% among films, against a bar of 2% and 22% for predicting no change", "least_change_taken_as_resolved": "4%"}, "mean coordination number": {"bar": "missed, with an error in a change of 13% (15% among films), against a bar of 10% and 69% for predicting no change", "least_change_taken_as_resolved": "17%"}}}, "density_g_per_cm3": {"mean": 5.221, "standard_error": 0.067, "cells": 6}, "youngs_modulus_gpa": {"mean": 54.744, "standard_error": 1.867, "cells": 6}, "refractive_index": {"mean": 1.891, "standard_error": 0.017, "cells": 4}, "static_dielectric_constant": {"mean": 10.614, "standard_error": 0.848, "cells": 4}, "tauc_gap_ev": {"mean": 4.426, "standard_error": 0.063, "cells": 4}, "mean_coordination": {"mean": 4.469, "standard_error": 0.056, "cells": 6}, "mean_bond_length_angstrom": {"mean": 1.925, "standard_error": 0.009, "cells": 6}, "formation_energy_ev_per_atom": {"mean": -1.749, "standard_error": 0.007, "cells": 6}, "reuss_lower_bound_on_youngs_modulus_gpa": 49.641, "neighbours": {"Al": {"O": {"number": 4.2, "median_distance_angstrom": 1.769}}, "Bi": {"O": {"number": 5.412, "median_distance_angstrom": 2.313}}, "Ge": {"O": {"number": 4.166, "median_distance_angstrom": 1.764}}, "O": {"Al": {"number": 0.162, "median_distance_angstrom": 1.769}, "Bi": {"number": 0.71, "median_distance_angstrom": 2.313}, "Ge": {"number": 1.553, "median_distance_angstrom": 1.764}}}, "spectrum": {"note": "Near and below the gap it includes the defect states that so fast a quench leaves.", "photon_energy_ev": [3.4, 3.9, 4.4, 4.9, 5.4, 5.9, 6.4, 6.9, 7.4], "epsilon_2": [0.0, 0.013, 0.06, 0.332, 1.2, 2.167, 3.044, 3.238, 3.149]}, "notes_on_the_results": {"remarks": ["HSE06's highest filled and lowest empty levels at Γ, which may be a defect's, lie 4.43, 4.48, 4.04, 3.84 eV apart in the cells. It puts the six levels on each side of the gap 0.98 eV further apart, on average, than r²SCAN does.", "Tauc's line is fitted to the cells' mean r²SCAN spectrum of independent electrons, raised by that much, where α is 30,000 to 200,000 cm⁻¹. α first reaches 10,000 cm⁻¹ at 4.55 eV and 100,000 cm⁻¹ at 5.25 eV.", "The cells' own indices are 1.856, 1.895, 1.934, 1.877, and those cells' mean density is 5.287 g/cm³."]}, "run_times": ["r²SCAN response to a field in our DFT code, 8 runs (97 to 102 atoms): 28 to 37 s each on one H100.", "r²SCAN+rVV10 relaxation in our DFT code, 4 runs (97 to 102 atoms): 57 to 161 s each on 8 vCPUs (AMD EPYC, Intel Xeon).", "r²SCAN+rVV10 force constants in our DFT code, along moves proposed by the learned potential PET-MAD-S 1.6, 4 runs (97 to 102 atoms): 149 to 750 s each on 8 vCPUs (AMD EPYC, Intel Xeon)."]}